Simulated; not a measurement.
{"formula": "NaGdTe4", "space_group": "P4/nbm", "property": "relaxed structure and formation energy", "method": {"name": "r²SCAN+rVV10", "program": "dft"}, "notes": ["A learned potential took the relaxation's first steps, and DFT finished it. No distortion of lower symmetry was looked for, except any that an order of spins or orbitals brings, so the crystal may be unstable against one.", "The values with spin–orbit coupling rest on a further run, with no atom moved and the spins started along c. All the others leave it out.", "The hull is built from a list of measured and predicted phases of these elements, in the same method. Most of those were relaxed by a learned potential and then loosely by DFT, which in a few left the potential's cell as it was.", "The formation energy is relative to bcc Na, ferromagnetic hcp Gd and trigonal Te.", "Our list of phases has no other structure of this formula, so none was compared.", "Its gap is called direct or indirect in the zone of the magnetic cell, which is twice as large as the crystal's primitive cell and folds its bands.", "r²SCAN+rVV10 can choose the wrong magnetic order, or give one to a crystal that really has none."], "caution": "Some of these results are doubtful; see the notes after them.", "values": {"formation_energy_eV_per_atom": -1.019, "energy_above_hull_meV_per_atom": 17, "cohesive_energy_eV_per_atom": 3.59, "band_gap_eV": 0.39, "gap_is_direct": false, "least_direct_gap_eV": 0.54, "density_g_per_cm3": 6.22, "volume_Å3_per_atom": 30.71, "magnetic_order": "antiferromagnetic", "kind_of_order_is_decided_in_this_method": true, "net_moment_μB_per_formula_unit": 0.0, "formation_energy_with_spin_orbit_eV_per_atom": -1.013, "band_gap_with_spin_orbit_eV": 0.33, "dimensions_of_bonding": 3, "is_polar": false, "nearest_neighbours_Å": {"Te–Te": 2.79, "Gd–Te": 3.22, "Na–Te": 3.35}, "neighbours": {"Na": "8 Te at 3.35 Å [distorted NaTe₈ square antiprism]", "Gd": "8 Te at 3.22 Å [GdTe₈ square antiprism]", "Te": "1 Te at 2.79 Å, 2 Gd at 3.22 Å and 2 Na at 3.35 Å"}, "shortest_distances_of_other_pairs_Å": {"Na–Gd": 3.98}, "lowest_mixture_of_other_formulas": [{"formula": "GdTe3", "space_group": "Cmcm", "share_of_atoms": 0.333, "formation_energy_eV_per_atom": -1.089, "structure_is_by_analogy": true}, {"formula": "NaTe3", "space_group": "P-3c1", "share_of_atoms": 0.333, "formation_energy_eV_per_atom": -0.471, "structure_is_from": "the Materials Project"}, {"formula": "NaGdTe2", "space_group": "R-3m", "share_of_atoms": 0.333, "formation_energy_eV_per_atom": -1.548, "structure_is_by_analogy": true}], "energy_above_that_mixture_meV_per_atom": 17}, "structure": {"origin_choice": 2, "cell": {"a": 6.806, "c": 7.957}, "sites": [["Na", "2a", 0.25, 0.25, 0], ["Gd", "2b", 0.25, 0.25, 0.5], ["Te", "8m", 0.1049, 0.8951, 0.2639]], "relaxed_in": "r²SCAN+rVV10", "before_relaxation": {"source": "a calculated one, made by putting other elements into a structure from the Materials Project or the Crystallography Open Database and relaxing it with the learned potential PET-OMat", "space_group": "P4/nbm", "origin_choice": 2, "cell": {"a": 6.804, "c": 8.238}, "sites": [["Na", "2a", 0.25, 0.25, 0], ["Gd", "2b", 0.25, 0.25, 0.5], ["Te", "8m", 0.1026, 0.8974, 0.2657]]}}, "notes_on_the_results": {"notes": ["Through its 8 Te, Na shares faces with 2 Gd, edges with 4 Na, and corners with 8 Gd. Through its 8 Te, Gd shares faces with 2 Na, edges with 4 Gd, and corners with 8 Na.", "The relaxed crystal is itself among the listed phases, one built by analogy with a form of KGdTe₄.", "In r²SCAN+rVV10, a gap as narrow as this crystal's is often half the real one, or less."], "on_the_method": {"known_error": "On compounds with a large volume per atom in our tests, it missed measured formation enthalpies by 0.06 eV per atom and volumes by 1.7% on average. Its competing phases and elements may have used any of our builds. Put on one zero, their energies agreed within 0.13 meV per atom in nine of ten, but about one magnetic run in fifty ended in another state."}}, "run_times": {"relaxation_and_ground_state": ["r²SCAN+rVV10 single point, 6 runs (12 atoms, spin-polarised): from 19 s (36 k-points) to 51 s (96 k-points) on 4 vCPUs (Intel Xeon), summing to 3.7 min.", "r²SCAN+rVV10 single point, 7 runs (24 atoms, spin-polarised): from 12 s (32 k-points, light settings) to 31 s (48 k-points) on 16 vCPUs, summing to 2.2 min.", "r²SCAN+rVV10 relaxation (12 atoms, 54 k-points, spin-polarised, 6 steps): 4 s on one H100 GPU.", "r²SCAN+rVV10 single point with band energies (24 atoms, 48 k-points, bands at 55 k-points, spin-polarised): 65 s on 16 vCPUs (Intel Xeon).", "r²SCAN+rVV10 single point with band energies, 2 runs (24 atoms, 48 k-points, spin-polarised): 87 s (bands at 8 k-points) and 2.4 min (bands at 13 k-points) on 4 vCPUs (Intel Xeon 6975P-C).", "r²SCAN+rVV10 single point with band energies, 3 runs (24 atoms, spin-polarised): from 3 s (16 k-points, bands at 15 k-points) to 4 s (48 k-points, bands at 15 k-points) on one H100 GPU, summing to 11 s.", "r²SCAN+rVV10+SOC single point with band energies (24 atoms, 16 k-points, bands at 15 k-points): 6 s on one H100 GPU.", "Together these used 83 vCPU-minutes and 21 s of an H100."]}}